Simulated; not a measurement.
{"reaction": "[InH2(SMe)]2 → 2 InH2(SMe)", "what": "Splitting the dimer of dihydrido(methanethiolato)indium, in the gas", "ligands": {"SMe": "methanethiolato"}, "about": "Each species is calculated as one uncharged molecule in vacuum, in its lowest form found, whatever its form in a real solid, liquid or vapour. Molecules are chosen to fill series, and some have never been made.", "series": ["Splitting the dimer of MH2(SMe), in the gas", "Splitting the dimer of In(SMe)Z2, in the gas", "Splitting the dimer of InH2Z, in the gas"], "method": {"program": "The DFT code, in Gaussian basis sets, with all electrons and scalar relativity (X2C).", "structures": "Shapes, conformers and spins were searched with the learned potential OrbMol-v2. The lowest few of each spin were then relaxed in PBE0-D3(BJ), which also gave the harmonic vibrations. That used x2c-TZVPPall on C and H, and the energies' basis on other atoms.", "energies": "Single points on those structures, each with a search for lower electronic states, in x2c-TZVPPall (quadruple zeta from K on) with added diffuse functions, and with no counterpoise correction. Open shells are unrestricted, and so is a singlet where that lowers it. Each species has the spin that is lowest in ωB97M-V, which is the main method. ωB97M(2) is a double hybrid.", "CCSD(T)": "On restricted Hartree–Fock orbitals, in x2c-TZVPPall, plus MP2's change on going to x2c-QZVPPall with added diffuse functions. Hf to Hg instead have cc-pwCVTZ-PP and cc-pwCVQZ-PP, with core potentials. The valence is correlated, with any shells just under it, and the rest is frozen. It isn't extrapolated to a complete basis.", "thermal_terms": "An ideal gas at 1 bar, of rigid rotors with PBE0-D3(BJ)'s unscaled harmonic vibrations. The entropy of modes under about 100 cm⁻¹ is damped by Grimme's formula. Only one conformer counts, so entropies and free energies of floppy molecules are rough. All the methods share these terms, and the spin–orbit shift.", "charges_and_bond_orders": "Intrinsic charges and spin populations come from the DFT code's own form of intrinsic atomic orbitals, and bond orders are Wiberg–Mayer indices in similar orbitals.", "spin_orbit_coupling": "Its shift is that of self-consistent two-component PBE0, in a triple-zeta basis with spin–orbit core potentials on heavy atoms. A light degenerate radical has its first-order lowering instead, and a free F, Cl or Br atom has its hydride's shift plus that lowering (an atom's from the DFT code's built-in PBE atom)."}, "check_against_measurements": "This reaction counts as unchecked, as the check had too few cases like it. On 20 measured enthalpies of splitting dimers (halides of Li, Na, K, Al, Ga, In, Sn and Fe, and Al2Me6), ωB97M-V is off by a mean of 5 kJ/mol (3.1%), and passes the marks that were set beforehand.", "check_of_the_search": "Of 139 random reactions that were searched again, with 2.5 times the effort and other random starts, 0 of 263 species and 2 of 32 saddles came out over 4 kJ/mol lower. The largest fall in a barrier was 41 kJ/mol (13%). The reaction enthalpies moved by a mean of 0.1 kJ/mol (0.04%). That leaves out 1 whose repeat hadn't ended.", "products_less_reactants": {"enthalpy_at_298_K_kJ_per_mol": {"ωB97M-V": 159.3, "PBE0-D3(BJ)": 162.0, "r²SCAN-D4": 161.7, "ωB97M(2)": 163.6, "CCSD(T)": 160.7}, "agreement": "The 5 values agree on its sign. They span 4 kJ/mol, or 3% of ωB97M-V's.", "its_parts_kJ_per_mol": {"ωB97M-V electronic energy": 166.3, "spin–orbit shift": -0.4, "PBE0-D3(BJ) zero-point energy": -6.8, "heating to 298 K": 0.2}, "PBE0-D3(BJ)_entropy_at_298_K_J_per_mol_K": 191, "ωB97M-V_Gibbs_energy_at_1_bar_kJ_per_mol": {"298 K": 102, "500 K": 63, "700 K": 25}, "D3(BJ)_dispersion's_part_of_PBE0's_value_kJ_per_mol": 20.4}, "ceilings_on_the_rate": {"method": "A rough ceiling, as no path was searched: the equilibrium constant, times the rate at which the two products would rejoin if every collision of hard spheres 5 Å across did so, and at most kT/h. A barrier to rejoining, a change of spin or the need to line up makes the real rate lower, perhaps by powers of ten. It's the forward rate alone, in the high-pressure limit, so a small molecule at a reactor's pressure can be far slower, and a surface far faster. The rates aren't checked against measurements, and an error of 10 kJ/mol changes one 8-fold at 300 °C. The methods share their entropies, whose error can be tenfold too, and isn't in the spread.", "200 °C": {"log10_of_the_rate_per_s": {"ωB97M-V": 1.8, "PBE0-D3(BJ)": 1.5, "r²SCAN-D4": 1.5, "ωB97M(2)": 1.3, "CCSD(T)": 1.6}, "spread_across_methods_in_powers_of_ten": 0.5, "in_ωB97M-V": {"set_by": "the products' parting", "ΔH_kJ_per_mol": 157, "log10_of_the_prefactor_of_exp(−ΔH/RT)_per_s": 19.1}}, "300 °C": {"log10_of_the_rate_per_s": {"ωB97M-V": 4.8, "PBE0-D3(BJ)": 4.6, "r²SCAN-D4": 4.6, "ωB97M(2)": 4.4, "CCSD(T)": 4.7}, "spread_across_methods_in_powers_of_ten": 0.4, "in_ωB97M-V": {"set_by": "the products' parting", "ΔH_kJ_per_mol": 155, "log10_of_the_prefactor_of_exp(−ΔH/RT)_per_s": 19.0}}, "400 °C": {"log10_of_the_rate_per_s": {"ωB97M-V": 6.9, "PBE0-D3(BJ)": 6.7, "r²SCAN-D4": 6.8, "ωB97M(2)": 6.6, "CCSD(T)": 6.8}, "spread_across_methods_in_powers_of_ten": 0.3, "in_ωB97M-V": {"set_by": "the products' parting", "ΔH_kJ_per_mol": 154, "log10_of_the_prefactor_of_exp(−ΔH/RT)_per_s": 18.9}}}, "species": [{"species": "[InH2(SMe)]2", "name": "dihydrido(methanethiolato)indium dimer", "formula": "C2H10In2S2", "spin": "singlet", "starts_relaxed": {"by the learned potential": 64, "by DFT, until clearly higher": 3}, "in_PBE0-D3(BJ)": {"bonds_to_the_centre": [{"ligand": "H", "count": 4, "distances_Å": {"In–H": 1.717}, "bond_order": 0.93, "relaxed_force_constant_N_per_m": 193, "ligand's_intrinsic_charge_e": -0.17}, {"ligand": "SMe", "count": 2, "binds": "bridging", "distances_Å": {"In–S": [2.58, 2.581]}, "sum_of_those_bonds'_orders": 1.23, "ligand's_intrinsic_charge_e": -0.14}], "angles_degrees": {"H–In–H": [133], "H–In–S": [104, 108], "S–In–S": [92]}, "distance_between_the_centres_Å": 3.576, "bond_order_between_the_centres": 0.05, "centre's_charge_e": {"intrinsic": 0.48, "Bader": 1.17}, "dipole_moment_D": 0.03, "highest_filled_level_eV": -7.21, "orbital_gap_eV": 6.4, "zero_point_energy_kJ_per_mol": 272.8, "entropy_at_298_K_J_per_mol_K": 475, "strongest_harmonic_infrared_bands_[cm⁻¹,km/mol]": [[255, 131], [562, 368], [574, 316], [1818, 232], [1837, 446]], "atoms_Å": "In 0.000 0.000 0.000; H 1.531 0.766 -0.126; H -1.351 -0.092 -1.056; C 2.327 -2.215 1.195; S 0.559 -2.388 0.800; H 2.888 -2.196 0.263; H 2.525 -1.304 1.755; H 2.635 -3.076 1.785; In -0.515 -1.770 3.064; H -2.059 -2.517 3.151; H 0.813 -1.710 4.151; C -2.812 0.487 1.894; S -1.039 0.631 2.277; H -3.368 0.474 2.830; H -3.029 -0.420 1.333; H -3.111 1.354 1.309"}}, {"species": "InH2(SMe)", "name": "dihydrido(methanethiolato)indium", "formula": "CH5InS", "spin": "singlet", "starts_relaxed": {"by the learned potential": 24, "by DFT, until clearly higher": 3}, "in_PBE0-D3(BJ)": {"bonds_to_the_centre": [{"ligand": "H", "count": 2, "distances_Å": {"In–H": 1.712}, "bond_order": 0.93, "relaxed_force_constant_N_per_m": 198, "ligand's_intrinsic_charge_e": -0.16}, {"ligand": "SMe", "count": 1, "distances_Å": {"In–S": 2.377}, "bond_order": 1.11, "relaxed_force_constant_N_per_m": 186, "ligand's_intrinsic_charge_e": -0.24}], "angles_degrees": {"H–In–H": [130], "H–In–S": [114, 116]}, "centre's_charge_e": {"intrinsic": 0.58, "Bader": 1.14}, "dipole_moment_D": 1.51, "highest_filled_level_eV": -6.85, "orbital_gap_eV": 5.25, "zero_point_energy_kJ_per_mol": 133.0, "entropy_at_298_K_J_per_mol_K": 333, "strongest_harmonic_infrared_bands_[cm⁻¹,km/mol]": [[342, 50], [511, 82], [564, 173], [1819, 139], [1851, 204]], "atoms_Å": "In 0.000 0.000 0.000; H -1.239 -1.142 -0.303; H -0.061 1.718 0.015; C 3.163 0.615 0.744; S 2.155 -0.878 0.481; H 3.556 0.602 1.759; H 2.586 1.527 0.598; H 3.994 0.605 0.040"}}], "notes_on_the_results": {"remarks": ["The dimer is bridged by 2 SMe."]}, "run_times": ["search over shapes, conformers and spins, with the learned potential OrbMol-v2, 2 runs (8 to 16 atoms): 31 to 210 s each on 4 vCPUs (AMD EPYC).", "PBE0-D3(BJ) relaxations and vibrations, in the DFT code (16 atoms): 729 s on 8 vCPUs (AMD EPYC).", "single points in four functionals, with PBE0's charges and bond orders, in the DFT code (16 atoms): 172 s on 8 vCPUs (AMD EPYC).", "PBE0-D3(BJ) relaxations and vibrations, in the DFT code (8 atoms): 130 s on 4 vCPUs (AMD EPYC).", "single points in four functionals, with PBE0's charges and bond orders, in the DFT code (8 atoms): 43 s on 4 vCPUs (AMD EPYC).", "PBE0 single points without and with spin–orbit coupling, in the DFT code (16 atoms): 19 s on 8 vCPUs (AMD EPYC).", "CCSD(T) in a triple-zeta basis, and MP2 in a quadruple-zeta one, in the DFT code (16 atoms): 364 s on 16 vCPUs (AMD EPYC).", "PBE0 single points without and with spin–orbit coupling, in the DFT code (8 atoms): 6 s on 4 vCPUs (AMD EPYC).", "CCSD(T) in a triple-zeta basis, and MP2 in a quadruple-zeta one, in the DFT code (8 atoms): 27 s on 8 vCPUs (AMD EPYC)."]}